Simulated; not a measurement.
{"film": "amorphous InGaZnO₄ of low density (4.75 g/cm³)", "defect": "one H in an oxygen vacancy", "method": "Plane-wave PAW DFT in VASP 6.6.1, with the potentials In_d, Ga_d_GW, Zn, O and H, at 450 eV, in a periodic amorphous cell of about 72 metal atoms, made self-consistent at the one k-point (¼, ¼, ¼). Each run begins with a rough one in PBEsol, which in a charged cell gives a BRMIX warning, as it starts from neutral atoms. Every run is a single point at a structure that r²SCAN relaxed in our DFT code, in a cell that a learned potential had quenched. A defect's structure is a minimum from a search about one site. It needn't be the lowest there, nor its charge the stable one. The cell has one defect for about 100 O, and a uniform background cancels any charge. Its O are matched to the perfect film's by the least movement, which also names any vacant site, and a distance from the defect is from the nearest of that site and its H. r²SCAN and LAK are meta-GGAs, and HSE06 is a screened hybrid. A shift is a core electron's binding energy, as XPS sees it, less its element's mean in the perfect cell. An initial-state shift has no hole, and is that of the depth of r²SCAN's 1s level, for the metals too. A shift with the hole comes from the cost in total energy of taking an electron from one atom's O 1s, In 3d, Ga 2p or Zn 2p shell and out of the cell, while the valence electrons relax, without spin, and the atoms and the other core electrons are held. That cost less the 1s level's depth is set against its mean over eight O, or two atoms of that metal, drawn at random from the perfect cell, and the difference is added to the initial-state shift. A defect's cell is aligned with the perfect one on the levels of the half of the atoms that lie furthest from the defect. The atoms described are any hydroxyl's O, the nearest metal to any H on metal and, where electrons are trapped, the nearby metal or pair of metals whose spheres gain most s electrons in r²SCAN. Beside an H, those must also match the metals that hold the electrons in our DFT code. If that leaves no O or no metal, the most changed one is added, which is that within 4 Å whose 1s level the defect moves most, up or down. In, Ga and Zn count as bonded to O within 2.65, 2.35 and 2.5 Å, and to H within 2.45, 2.2 and 2.25, and H to O within 1.3.", "film's_making": "The film is modelled by 8 cubic, periodic and stoichiometric cells of 168 atoms, with no surface and no hydrogen of their own. A learned potential cooled each from a melt, at 10 K/ps from 1,900 to 700 K, in a swollen box that it then released, which left it less dense, with wider voids. r²SCAN relaxed the cells to zero pressure, though a cube keeps a shear stress of about 1 GPa, and aged them: it put a vacancy (neutral, and +2) or a proton at each O, or a hydride beside each metal atom, relaxed, undid that and relaxed again, and kept any form that was over 0.04 eV lower with no O–O or metal–metal bond. A wider search can still find lower ones. A sputtered or ALD film isn't made so, and its structure may differ.", "known_errors": "An initial-state shift can have the wrong sign beside a defect: in our first 450 or so defects, r²SCAN's hole added 0.4 to 1.0 eV at a hydroxyl, and took 0.3 to 1.0 eV from a metal with trapped electrons, 0.2 ± 0.1 from a hydride's metal and 0.1 ± 0.2 from an O beside a vacancy. Beside a charged defect that was alone, with no free carriers, the shifts would be roughly 0.2 eV higher for each positive charge and lower for each negative one, which can be 100% of them, and that isn't added. The few drawn atoms leave the zero of the shifts with a hole unsure by about 0.04 eV, or 8% of a shift of 0.5 eV. In five defects' cells, a cutoff of 600 eV or four k-points moved r²SCAN's shifts by at most 0.01 eV, or 2% of their mean size. Between gases, such shifts were within about 5% of those of PySCF with all electrons, though each metal had only two or three gases. No larger cell was tried, and no second code has repeated a film.", "lab_check": "Against hydroxyls' measured O 1s shifts in eight crystalline hydroxides and oxyhydroxides, r²SCAN's were 14% (0.16 eV) off on average, mostly too small, which passes our bar of 25%. LAK's and HSE06's were 12% off. In amorphous InGaZnO₄, ZnGa₂O₄ and ZnAl₂O₄, seven separations of O 1s from a metal's line, less the same in that metal's own oxide, were 92% (0.23 eV) off in r²SCAN, which misses that bar, though the sources themselves scatter by 0.1 to 0.3 eV. The shifts of metal–metal bonds in GaSe and InSe had the right sign and were 33% too small, but are too few for a test. No shift at a vacancy or a hydride was checked.", "series": "XPS shifts: single H atoms in oxygen vacancies in amorphous InGaZnO₄ of low density (4.75 g/cm³)", "cell": {"name": "cell 1, site 149", "atoms_with_no_defect": "In24 Ga24 Zn24 O96", "side_Å": 13.92, "film's_density_g/cm³": 4.75}, "charge": "−1", "hydrogen_is": "H on metal", "metals_about_the_vacant_site_in_the_perfect_film": "In2Zn", "atoms_within_4_Å_of_the_defect_or_described_below,_by_their_numbers_in_this_cell,_xyz_in_Å": "the vacant site: -2.41 -1.39 -1.09; H 167: 0.00 0.00 0.00; In 1: -1.98 -2.05 -2.26; Zn 51: -0.78 0.65 -1.15; In 17: -3.87 -3.19 -0.55; O 113: -5.26 -1.81 -1.67; O 145: -3.70 -1.71 -3.75; O 152: -2.53 -4.28 -2.04; Ga 39: -4.59 -0.23 -2.93; O 147: -2.19 1.94 -1.03; O 161: -0.52 0.41 -3.06; O 111: -0.45 -2.52 -3.57; O 84: -4.90 0.86 -1.41; O 133: -4.88 -2.25 1.06; O 105: 0.21 3.08 -1.73; Zn 60: -1.22 3.37 -0.34; In 6: -5.79 -0.56 0.02; O 125: -2.47 -4.50 0.84; O 81: -3.62 1.19 -3.77", "about_this_form": ["The perfect film here is a lower form of the cell, to which the search for this defect led, though the drawn atoms are the first form's.", "Its H is bonded as at charge +1, and metals nearby trap the two further electrons. Except in Ga-rich films with no In, such forms nearly always lie over their site's form at +1 in HSE06, even with the Fermi level at the conduction edge."], "atoms": [{"line": "O 1s of atom 152", "is": "the most changed O within 4 Å", "neighbours_(and_how_many_O_each_metal_has)": "Zn at 1.96 Å (4 O), In at 2.28 Å (5 O), In at 2.30 Å (6 O), In at 2.31 Å (3 O)", "from_the_defect_Å": 3.04, "in_the_perfect_film": "Zn at 1.99 Å (4 O), In at 2.09 Å (4 O), In at 2.28 Å (6 O), In at 2.42 Å (6 O)", "moved_from_there_Å": 0.09, "initial-state_shift_in_r²SCAN_eV": -0.23, "of_which_the_change_from_the_perfect_film_eV": -0.54, "shift_with_the_hole_eV": {"r²SCAN": -0.84, "LAK": -0.86, "HSE06": -0.92}}, {"line": "Zn 2p of atom 51", "is": "the nearest metal to an H on metal", "neighbours": "O at 1.92 and 1.94 Å; H at 1.53 Å; nearest metal Zn at 2.87 Å", "from_the_defect_Å": 1.53, "in_the_perfect_film": "O at 1.84, 1.91 and 1.94 Å; nearest metal In at 3.02 Å", "moved_from_there_Å": 1.03, "initial-state_shift_in_r²SCAN_eV": -0.18, "of_which_the_change_from_the_perfect_film_eV": -0.25, "shift_with_the_hole_eV": {"r²SCAN": -0.75, "LAK": -0.8, "HSE06": -0.84}}, {"line": "In 3d of atom 1", "is": "a metal with a share of the trapped electrons", "neighbours": "O at 2.07, 2.30 and 2.31 Å; nearest metal In at 2.80 Å", "from_the_defect_Å": 1.41, "in_the_perfect_film": "O at 1.99, 2.03, 2.09 and 2.09 Å; nearest metal In at 3.00 Å", "moved_from_there_Å": 0.66, "s_electrons_gained_in_r²SCAN": 0.2, "initial-state_shift_in_r²SCAN_eV": 0.23, "of_which_the_change_from_the_perfect_film_eV": -0.02, "shift_with_the_hole_eV": {"r²SCAN": -0.46, "LAK": -0.4, "HSE06": -0.51}}, {"line": "In 3d of atom 17", "is": "a metal with a share of the trapped electrons", "neighbours": "O at 2.12, 2.13, 2.25, 2.28 and 2.37 Å; nearest metal In at 2.80 Å", "from_the_defect_Å": 2.38, "in_the_perfect_film": "O at 2.10, 2.17, 2.22, 2.28, 2.28 and 2.32 Å; nearest metal In at 3.00 Å", "moved_from_there_Å": 0.18, "s_electrons_gained_in_r²SCAN": 0.07, "initial-state_shift_in_r²SCAN_eV": 0.21, "of_which_the_change_from_the_perfect_film_eV": -0.01, "shift_with_the_hole_eV": {"r²SCAN": -0.3, "LAK": -0.29, "HSE06": -0.35}}], "other_atoms_within_4_Å": {"columns": "the atom (and its neighbours), its distance from the defect in Å, its initial-state shift in r²SCAN, and the change in that from the perfect film, in eV", "rows": ["O 113 (In2GaZn) 2.93 -0.18 -0.21", "O 145 (InGaZn2) 2.98 0.25 -0.44", "Ga 39 (5 O) 3.08 -0.03 -0.17", "O 147 (InZn2) 3.10 -1.15 -0.47", "O 161 (In2Zn) 3.13 -0.73 -0.36", "O 111 (In2Ga) 3.37 0.03 -0.48", "O 84 (In3Ga) 3.37 -0.41 -0.08", "O 133 (In3) 3.38 -0.06 -0.09", "O 105 (InZn2) 3.54 -0.61 -0.08", "Zn 60 (3 O) 3.60 0.12 0.03", "In 6 (5 O) 3.65 0.10 -0.06", "O 125 (In2Zn2) 3.66 0.30 -0.21", "O 81 (InGa2) 3.92 -0.27 -0.36"]}, "initial-state_shifts_in_r²SCAN_of_the_cell's_95_O": {"mean_change_from_the_perfect_film_of_the_11_within_4_Å_eV": -0.3, "greatest_eV": {"here": 0.96, "at_the_same_sites_in_the_perfect_film": 1.11}, "number_over_+0.8_eV": {"here": 2, "at_the_same_sites_in_the_perfect_film": 2}}, "rough_addition_to_the_shifts_beside_the_defect_if_it_were_alone,_with_no_background_or_free_carriers,_as_a_point_charge_in_the_film's_calculated_static_permittivity_eV": -0.3, "mean_seconds_for_one_hole_on_16_vCPUs,_with_the_last_two_starting_from_r²SCAN's_orbitals": {"the start in PBEsol": 317, "r²SCAN": 492, "LAK": 531, "HSE06": 2652}, "run_times": ["r²SCAN ground state, with core levels and field gradients, in VASP, 2 runs (168 atoms): 582 to 668 s each on 16 vCPUs (Intel Xeon).", "single points with a core hole in r²SCAN, then LAK, then HSE06, in VASP, 4 runs (168 atoms): 3,726 to 4,279 s each on 16 vCPUs (AMD EPYC, Intel Xeon).", "LAK ground state, with core levels and field gradients, in VASP (168 atoms): 1,032 s on 16 vCPUs (AMD EPYC).", "HSE06 ground state, with core levels and field gradients, in VASP (168 atoms): 3,544 s on 16 vCPUs (Intel Xeon)."]}